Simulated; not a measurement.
{"formula": "ZnWN2", "space_group": "P6_3/mmc", "property": "point defect", "of": {"defect": "interstitial H"}, "method": {"name": "DD-RSH-CAM supercell at one k-point, with the atoms held where r²SCAN left them after a search in PBEsol, and corrected for its size", "program": "VASP 6.6.1, with our DFT code for the band gap and the permittivities, and pydefect 0.10.1 for the correction", "known_error": "Hydrogen's levels were 0.13 eV from measured ones on average in eight semiconductors."}, "notes": ["Charges from +1 to −1 were calculated, in a supercell of 96 atoms whose images lie 10.1 Å apart. There, at one mean-value k-point, away from Γ, VASP relaxed eleven defect structures with PBEsol, and then, with r²SCAN, the best at each charge that the defect held. A relaxation stops, often at its first step in the second functional, once it is predicted to gain under 4 meV more in the first or 8 meV in the second, and that gain is counted. One that runs out of steps may have up to 50 meV left. The size correction (after Kumagai and Oba) uses a static permittivity of 18 to 36 by axis.", "VASP then ran DD-RSH-CAM on three of the defect's structures and on the perfect cell, with the atoms held. Those are the states that were stable in r²SCAN or might become so, and the hybrid hasn't tested any other charge. The valence-band top is the perfect cell's highest level, moved by r²SCAN's step from its k-point to the true top, and the gap of 0.8 eV is DD-RSH-CAM's by our DFT code. These values leave out spin–orbit coupling, which hardly changes the ground state's gap. DD-RSH-CAM's share of exact exchange falls from 100% at short range to 8% at long range, which is the inverse of the crystal's electronic permittivity, and is half way between at 0.3 Å. Where a band edge is made of d levels whose shell isn't full, DD-RSH-CAM's gap can be far too wide: by 1 to 3 eV in the monoxides from MnO to NiO (Liu et al., 2020, J. Phys.: Condens. Matter 32, 015502). In our tests it is 0.7 eV too wide in TiO₂, whose shell is empty, and in LiCoO₂, whose cobalt has no moment, it is 6.5 eV where HSE06 gives 4.2.", "Only its likeliest places were calculated, so a lower one may have been missed. Only the nearest neighbours are listed, so longer bonds may be left out.", "A shallow level's depth isn't the hybrid's own, since the model takes its mass and permittivity from the study in r²SCAN."], "caution": "The crystal's structure or ground state is in some doubt; see the notes after the results.", "structure": {"cell": {"a": 2.904, "c": 10.768}, "sites": [["Zn", "2a", 0, 0, 0], ["W", "2c", "1/3", "2/3", 0.25], ["N", "4f", "1/3", "2/3", 0.6294]], "relaxed_in": "r²SCAN", "starting_structure": "a calculated one from the Open Quantum Materials Database"}, "values": {"host_band_gap_eV": 0.84, "stable_charges": [1, 0], "transition_levels": [{"charges": "+1/0", "above_valence_band_eV": 0.84, "below_conduction_band_eV": 0.0, "kind": "shallow donor"}]}, "ground_state": {"method": "r²SCAN", "program": "our DFT code", "energy_above_hull_meV_per_atom": 35, "magnetic_order": "none"}, "notes_on_the_results": {"notes": ["As the Fermi level rises through the gap, the defect's charge goes from +1 to 0. (+1/0) is shallow: no deeper state of its electron was found, and a hydrogen-like model with a calculated band mass of 0.47 free-electron masses binds it by under 0.01 eV. No negative state was found to be stable in the gap (though the crossing (+1/−1) lies only 0.20 eV inside the conduction band).", "Counting from the valence-band top, the study from r²SCAN's energies, in HSE06's gap of 1.0 eV, has (+1/0) shallow, under 0.01 eV from the conduction-band bottom by a hydrogen-like model.", "At a charge of +1, it has 1 N at 1.03 Å.", "In DD-RSH-CAM some of the charge is in a band at a charge of 0, so that state is left out.", "These further numbers aren't settled. A state at a charge of 0 isn't counted, since some of the charge is in a band. If it is counted, then by DD-RSH-CAM's own states, at +1, 0 and −1, (+1/0) lies 0.10 eV inside the conduction band. The energy of so spread an electron depends on the cell. At its one k-point, the perfect crystal's lowest empty level lies 0.40 eV above the conduction-band bottom, and the electron gains up to 0.16 eV by exchange with itself.", "The remaining notes are on the crystal's structure and ground state.", "Another structure of this formula, one built by analogy with a form of ZnMoN₂, in space group P6_3mc, lies 24 meV per atom below the crystal.", "In r²SCAN, a gap as narrow as this crystal's is often half the real one, or less."]}, "run_times": {"this_property": ["Our DFT code, r²SCAN DFPT permittivity and Born charges with their ground state (8 atoms, 243 k-points, further k-points of its own for the field's response): 18 s on 4 vCPUs (AMD EPYC).", "Our DFT code, RPA@r²SCAN dielectric matrix at one q-point with its ground state (8 atoms, 9 k-points, 706 empty bands, 150 eV screening cutoff): 4 s on 4 vCPUs (AMD EPYC).", "Our DFT code, DD-RSH-CAM single point, 2 runs (8 atoms, 243 k-points): 18 to 23 s each on 16 vCPUs (AMD EPYC).", "Our DFT code, DD-RSH-CAM's screened stand-in single point with band energies (8 atoms, 243 k-points, bands at 2 k-points): 26 s on 16 vCPUs (AMD EPYC).", "Our DFT code, r²SCAN single point (8 atoms, 192 k-points): 8 s on 4 vCPUs (Intel Xeon Platinum 8375C).", "Our DFT code, HSE06 single point with band energies (8 atoms, 243 k-points, bands at 2 k-points): 37 s on 16 vCPUs (AMD EPYC).", "Our DFT code, HSE06 single point (8 atoms, 243 k-points): 33 s on 16 vCPUs (Intel Xeon).", "Our DFT code, r²SCAN single point with band energies (8 atoms, 300 k-points, bands at 4 k-points): 6 s on 4 vCPUs (AMD EPYC).", "Our DFT code, r²SCAN DFPT Γ-point phonons, permittivity and Born charges with their ground state (8 atoms, 243 k-points, further k-points of its own for the field's response): 15 s on 16 vCPUs (AMD EPYC).", "pydefect, finite-size charge corrections, 13 runs: 2 to 3 s each on 4 vCPUs (AMD EPYC), summing to 28 s.", "Its runs, timed or not, include those on the perfect crystal, and the semilocal search for the defect's structures."]}}